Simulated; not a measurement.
{"formula": "Ac3Ta2N5S2", "space_group": "I4/mmm", "property": "effective masses", "method": {"name": "r²SCAN without spin–orbit coupling or phonons, as the bare bands' conductivity masses, averaged over each edge's carriers at 300 K", "program": "The DFT code and BoltzTraP2 26.3.1"}, "notes": ["A carrier's mass is the harmonic mean over directions.", "The distance to the next band is the least at one k-point, among the states within 0.1 eV of the edge.", "Spin–orbit coupling on its heavy atoms can change the masses markedly.", "Values are capped at 50 mₑ. A heavier mass is only rough, and the interpolation's noise can make it far too light.", "Coordinates of k are in the reciprocal axes of the conventional cell."], "caution": "Some of these results are doubtful; see the notes after them.", "structure": {"cell": {"a": 4.163, "c": 23.777}, "sites": [["Ac", "2a", 0, 0, 0], ["Ac", "4e", 0, 0, 0.1662], ["Ta", "4e", 0, 0, 0.4176], ["N", "2b", 0, 0, 0.5], ["N", "8g", 0, 0.5, 0.0901], ["S", "4e", 0, 0, 0.2998]], "relaxed_in": "r²SCAN", "starting_structure": "a calculated one from the Alexandria database"}, "values": {"electron_mass_mₑ": 0.21, "electron_masses_by_direction_mₑ": {"in the ab plane": 0.14, "along c": "over 50"}, "electron_density_of_states_mass_mₑ": 0.6, "effective_density_of_conduction_states_at_300_K_per_cm3": 1.2e+19, "conduction_bottom_at": "Γ", "distance_to_the_next_conduction_band_eV": 0.16, "hole_mass_mₑ": 1.2, "hole_masses_by_direction_mₑ": {"in the ab plane": 0.77, "along c": "over 50"}, "hole_density_of_states_mass_mₑ": 2.7, "effective_density_of_valence_states_at_300_K_per_cm3": 1.1e+20, "valence_top_at": "zone-boundary point k = (0.5, 0.5, 0)", "distance_to_the_next_valence_band_eV": 0.0}, "ground_state": {"method": "r²SCAN", "program": "dft", "energy_above_hull_meV_per_atom": 0, "magnetic_order": "none"}, "notes_on_the_results": {"notes": ["Electrons, whose edge lies at Γ: 0.14 mₑ in the ab plane and 3700 along c, with a harmonic mean of 0.21. Their density-of-states mass, with all bands and valleys, is 0.60 mₑ. At the edge's own wavevector, the next band lies 0.21 eV higher. Among the states within 0.1 eV of the edge, that vertical distance falls to about 0.16 eV.", "Holes, whose edge lies at the zone-boundary point k = (0.5, 0.5, 0): 0.77 mₑ in the ab plane and over 1000 along c, with a harmonic mean of 1.16. Their density-of-states mass, with all bands and valleys, is 2.71 mₑ. At the edge's own wavevector, the next band lies 0.01 eV lower. Among the states within 0.1 eV of the edge, that vertical distance falls to zero.", "The gap of these bands, 0.63 eV, is well under HSE06's with spin–orbit coupling, 1.08, so a light band's mass is probably too light.", "The remaining notes are on the crystal's structure and ground state.", "At its size, the gap in r²SCAN is typically 20 to 40% too narrow, by our tests, and can be under half the real one."], "on_the_method": {"known_error": "These bands' gap is far from HSE06's, which our tests don't cover, and a light band's mass can then be off by a factor of two or more."}}, "run_times": {"this_property": ["r²SCAN single point with band energies, 2 runs (12 atoms, 128 k-points): 20 s (bands at 2 k-points) and 29 s (bands at 35 k-points) on 4 vCPUs (Intel Xeon).", "r²SCAN single point with band energies, 5 runs (12 atoms, 128 k-points): from 12 s (bands at 147 k-points) to 33 s (bands at 320 k-points) on 16 vCPUs (Intel Xeon), summing to 1.9 min.", "BoltzTraP2, band interpolation and Boltzmann transport (12 atoms, 8 bands, 428 irreducible k-points): 11 s on 4 vCPUs (Intel Xeon).", "Together these used 34 vCPU-minutes."]}}